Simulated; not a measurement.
{"film": "Rh", "face": "Rh(111)", "precursor": "Rh(cod)Cp", "co_reactants": ["NH3"], "abbreviations": {"cod": "1,5-cyclooctadiene, C8H12", "CpH": "cyclopentadiene, C5H6", "Cp": "cyclopentadienyl, C5H5"}, "about": "A calculated cycle of thermal atomic layer deposition (ALD), in growth on one face of the film itself, so it says nothing of nucleation on another material. Its values are calculated, and use a measurement only where they say so. The precursor and the process may never have been tried, and volatility wasn't calculated. * marks an adsorbed species, (g) a gas and (s) a solid. Formulas show which atoms are joined, and no multiple bonds.", "caveat": "In rev-vdW-DF2's tests of this slab with Cl, CO and an adatom, a finer k-mesh than the energies' moved an energy of adsorption by up to 0.01 eV (0.6%), a wider cell (where the site was the same) by 0.04 eV (2.1%), and more held layers by 0.06 eV (3.0%), where the percentages are of those energies' mean size. The clean slab has no moment in rev-vdW-DF2, but r²SCAN+rVV10 has a magnetic state that is 3 meV an atom lower, which isn't used.", "series": ["Thermal ALD on Rh(111) with NH3, in which the metal's precursor changes", "Thermal ALD on Rh(111) from Rh(cod)Cp, in which the co-reactant changes", "Thermal ALD from Rh(cod)Cp and NH3, in which the film or its face changes"], "conditions": "Rh(cod)Cp at 10 Pa for 2 s, then NH3 at 100 Pa for 10 s, each followed by 5 s in vacuum.", "method": {"slab": "The slab was cut from the crystal at rev-vdW-DF2's lattice (a = 3.811 Å), and is 6.6 Å thick, with its lowest 50% of atoms held.", "dft": "Plane-wave PAW DFT in our DFT code. Each adsorbed fragment and each step was calculated alone on a slab about 11 to 14 Å wide. Learned potentials proposed poses and paths, and rev-vdW-DF2 gave the structures and the adsorbates' harmonic vibrations. r²SCAN+rVV10, optB88-vdW and RPBE are single points on those. optB88-vdW is close kin to rev-vdW-DF2, so their agreement shows little. RPBE has no dispersion, and can leave a molecule unbound on those structures, which acts as a false barrier to its landing, so its kinetics means little for bulky precursors.", "network": "The steps were listed by rule: the loss of each ligand, the scissions of small fragments, chosen transfers of H and of ligands, and the ways to volatile products. A step outside that list may be faster. A metal complex or silane that any of our cycles doses is taken only in the pose in which it lands, even where a step makes it on the face. Some have a form that is lower by 0.2 to about 2 eV, so such a step can be far too slow. A larger ligand breaks down only by the one or two routes that a rough search with the learned potential PET-MAD found easiest, and takes H in one order. That choice matters: for one Ru precursor, adding other cycles' carbon fragments cut the growth 7 to 600 times, and the precursor's own deposition thousands of times.", "rates": "Harmonic transition-state theory, on the adsorbates' own modes less a saddle's lowest, with those under 50 cm⁻¹ raised to that, and ideal gases with their full entropy. There's no tunnelling, and equivalent paths count once. Diffusion and a molecule's landing in its adsorbed state are assumed to have no barrier. An atom joins or leaves a solid, with no barrier, as a bare adatom. On a flat face a lone one usually lies well above the solid, so the last ligand may leave more easily at a real step or island. A metal atom can also do so with one of the face's O, as at a kink, and in a further run with one halogen. Either can give etching, which may or may not be real. Where DFT's layers of a compound film's own elements, or of Al or Zn, gather into islands, atoms also pass straight between those and the solids, which can speed etching as well as growth, though a step's values are a lone adatom's. Other atoms first have to leave theirs.", "simulation": "Our own mean-field rate equations, with 15 sites a nm² and nothing fitted to measurements, ran from the clean face for up to 100 cycles. Residues can go on building up for thousands, so even a growth that isn't marked as still changing may later fall, or stop. By-products never return, one with a metal, Si or B but no C or H leaves no faster than its vapour pressure in that functional allows (where it isn't also a reactant, and the calculated solids and 100 Pa of O2 can make it up; RPBE's is often many powers of ten above the others', and can give false etching), and the face keeps its structure. In a cycle, residues stay on top and block the face, and a solid that their chemical potentials favour is only noted. The precursor was also run by itself, on the steps that all its cycles on this face share, and once more with its metal's carbides, nitrides, oxides and phosphides free to grow and one atomic layer of the film within reach. Any carbon of its own can also become graphite, with no barrier, in a third such run, and in no other. In those three its own O, and its N except on a nitride, are crowded as its other fragments are. No other solid has a surface of its own, so the model can miss the growth of an oxide that ends a real window. The cycles ended sooner only where they repeated exactly, or were very slow to integrate. Any others are marked as still changing if their deposit varied by over 5% plus 0.005 atoms a nm² in the last 30, unless they swing. A swing's mean can depend on the time steps. Bare foreign adatoms that are under 1e-20 a site name no solid, unless the face also holds islands of them, or bare carbon chains.", "crowding": "A fragment's binding weakens as in DFT's layers of it, or of one with the same two or more atoms other than H, and steeply beyond the densest, which a small cell can make too sharp for a large ligand. Any other, and NH3, is raised by the layer's spreading pressure times its van der Waals footprint, and if it's volatile by at most its binding. Any attraction in DFT's layers is left out, unless single atoms gather into islands. A gas with a calculated vapour pressure counts as volatile above 1e-4 Pa, a sharp switch that can itself start or stop the growth. Only this cycle's own layers lend their curves, so another cycle on this face may crowd the same fragment differently. A molecule that may lie on top of the layer takes almost no room, so one that evaporates slowly can pile up past a layer. A metal complex's saddle is raised as its reactants are, and any other by the mean of its two sides. There are no hydrogen bonds between unlike species, so NH3 and H2O are hindered too much. In 5678 of our rev-vdW-DF2 calculations of a fragment or a saddle in a layer of another, made after this rule was chosen, the mean rise was 0.52 eV, and 0.80 eV by this rule, whose mean error was 0.50 eV (77% of the rises' mean size). 40% of those layers were of O, CO, Cl or F, and 75% on pure metals. A full layer can jam, since a step's products need their whole size in it, which can give a false lack of growth. Growth can be very sensitive to those sizes: making one residue 7% smaller cut one cycle's a hundredfold, and giving fragments that differ only in H their own sizes, in place of one, moved some onsets by over 200 K, in several functionals alike. The model also assumes that H crowds only H, that bare metal atoms crowd only each other, that a co-reactant's own O, N, halogen, Si, B, Al or Zn species crowd only each other (but for O beside a halide or oxide precursor), and that all the rest crowd each other. In DFT's layers those groups do crowd each other. The assumption stands in for a real layer's defects and for reactions on top of it, so the groups' amounts can add up to more than a real face holds. One further run has a single group. Where a layer was calculated in two cells, and its lone fragment binds more strongly in the wider one than in the narrower, that gain counts as part of the crowding here, also for the fragments that take its curve, and so isn't in the printed steps."}, "checks_against_measurements": ["This model missed our pass mark against published processes (70% of each outcome right, and temperatures within 50 K, better than guessing their median and 75% in order). So did an earlier version, whose cases guided its changes. It ran at its own doses, on flat faces, and is fitted to no case, but wasn't built blind to any. Growth counted, self-limited or not, at any temperature that the paper tried, unless one foreign solid stayed favoured. The figures are rev-vdW-DF2's. Its new cases are too few for a pass. Of 6 processes that grew the metal, it grew it in 3, but all of those are just old cases with one more dose. In 6 that grew an oxide or a nitride, it grew no metal, but nothing else either. For 7 precursors, its temperatures of decomposition were a mean 219 K from the published ones (42% of the absolute temperature; +162 K with its sign), or 120 K (23%; +40 K) if their carbon can become graphite, against 85 K for guessing their median. Many of the published ones are only upper bounds, and one is disputed. On the old cases, which are no test of the changes, it grew the metal in 19 of the 24 that did (RPBE in 4, and rev-vdW-DF2 in 2 if every adsorbate crowds every other), and wrongly in 3 of the 11 that didn't. It was off by 78 K (16%; +58 K) in 18 lowest reported temperatures of growth, against 47 K for guessing, and by 267 K (50%; +255 K) in 8 of decomposition, or 126 K (24%; +37 K) with graphite, against 86 K. Temperatures outside 50 to 650 °C count as those ends, and without graphite 9 of the 15 precursors didn't decompose below 650 °C. Most of the processes that grew the metal burn the ligands of Ru, Rh or Ir, and none confirms the model's growth from a chloride, or of a silicide or an aluminide.", "Against the tabulated enthalpies of 26 whole reactions of 12 precursors (halides, carbonyls and RuO₄), for each molecule of precursor, the mean absolute error was 1.57 eV (47% of the mean size) in rev-vdW-DF2, 1.59 (47%) in r²SCAN+rVV10, 1.94 (57%) in optB88-vdW and 1.76 (52%) in RPBE. Every one was too far uphill in every method, so the methods' spread doesn't show this error. VASP repeated three of them in all but RPBE, and was a further 0.05 to 0.36 eV uphill (2% to 13% of the error). In rev-vdW-DF2, 93 differences between them of over 0.3 eV (5.1 on average) were 15% off, and 95% had the right sign. So rev-vdW-DF2 missed our pass mark (0.5 eV and 15%). For 3 that burn two precursors' ligands, the mean absolute error was 5.53 eV (8.9% of the mean size) in rev-vdW-DF2, 4.46 (7.1%) in r²SCAN+rVV10, 5.67 (9.1%) in optB88-vdW and 4.88 (7.8%) in RPBE. So rev-vdW-DF2 missed our pass mark (the same).", "Against 15 barriers of small molecules on Ru, Rh, Ir and NiAl, derived from measurements (three are those of functionals that match molecular beams, one of them RPBE), the mean absolute error was 0.41 eV (46% of the mean size) in rev-vdW-DF2, 0.50 (55%) in r²SCAN+rVV10, 0.35 (39%) in optB88-vdW and 0.16 (18%) in RPBE. On average rev-vdW-DF2 put the 7 from the gas 0.56 eV (77%) too low, the 5 splittings on the surface 0.29 eV (31%) too low and the 3 recombinations 0.28 eV (22%) too high. In rev-vdW-DF2, 29 differences between them of over 0.2 eV (0.87 on average) were 58% off, and 86% had the right sign. So rev-vdW-DF2 missed our pass mark (0.2 eV and 25%, with differences under 50% off and 85% right in sign). RPBE met it. Trends between faces are barely tested. No measured case had a halogen, a precursor or a large ligand, or was on Mo or a silicide.", "Against 9 binding energies of H, O and small molecules on Ru, Rh and Ir, derived from measurements, the mean absolute error was 0.33 eV (29% of the mean size) in rev-vdW-DF2, 0.49 (43%) in r²SCAN+rVV10, 0.33 (29%) in optB88-vdW and 0.29 (25%) in RPBE. In rev-vdW-DF2, all of them were too strong. RPBE's error is mostly that of NH₃ and two alkanes, which it binds too weakly or not at all. In rev-vdW-DF2, 7 differences between them of over 0.2 eV (0.61 on average) were 25% off, and 100% had the right sign. So rev-vdW-DF2 missed our pass mark (0.2 eV and 25%, with differences under 50% off and 85% right in sign). Trends between faces are barely tested. No measured case had a halogen, a precursor or a large ligand, or was on Mo or a compound."], "this_network": {"fragments": 76, "steps": {"with a saddle": 101, "with an estimated top": 3}, "layers": 14}, "how_steps_are_given": "Each functional's list is the reaction energy and the barrier (electronic, in eV), and log10 of the rate constant per second at 200, 300 and 400 °C. All are for the bare face, and count from reactants that lie apart, so crowding changes them. A rate is the constant times each reactant's coverage, and a landing's is for one site at its dose's pressure. The bonds and the prefactor are rev-vdW-DF2's, and the prefactor goes with the electronic barrier at 300 °C. The lists of fastest steps rank only scissions, chosen transfers and desorption, and not additions or most other reverse steps, which may be faster.", "cycle": {"simulation": "rev-vdW-DF2's at 400 °C", "outcome": "self-limited growth", "its last cycle's balance for each Rh atom, to two figures, without traces but with side reactions, which an endless supply of gas can make huge": "Rh(cod)Cp(g) + 17 NH3(g) → Rh(s) + 13 HCN(g) + 27 H2(g) + 1.9 N2(g)", "route": "One closed route along that cycle's net flows, for one unit of Rh. Others run beside it, so its net reaction needn't be the balance.", "net": {"reaction": "Rh(cod)Cp(g) + 13 NH3(g) → Rh(s) + 13 HCN(g) + 43/2 H2(g)", "electronic energy, and free energy at 200, 300 and 400 °C with each gas at 1 bar, in eV": {"rev-vdW-DF2": [27.81, 9.46, 6.68, 3.83], "r²SCAN+rVV10": [31.0, 12.65, 9.87, 7.03], "optB88-vdW": [26.33, 7.99, 5.2, 2.36], "RPBE": [25.77, 7.43, 4.64, 1.8]}, "agreement": "The functionals agree on the sign at 300 °C, where they differ by up to 5.23 eV, or 79% of its mean size.", "by_other_methods": {"about": "Enthalpy at 298 K, partly from measurement. The gases and the solid's free atoms are in each method, in Gaussians, with rev-vdW-DF2's vibrations. The atoms condense by their elements' measured enthalpies of sublimation (CRC Handbook, 2000), and a compound forms from its elements in rev-vdW-DF2. It has no spin–orbit coupling, whose lowering of a heavy atom would put deposition further downhill. No rate or simulation uses it. Against the tabulated enthalpies of 12 reductions of gaseous halides and oxides by H₂, the mean absolute error was 0.46 eV (20% of the mean size) in ωB97M-V, 0.55 (23%) in ωB97M(2) and 0.35 (15%) in CCSD(T). So ωB97M-V missed our pass mark (0.5 eV and 15%). On the 26 reactions by which the slabs' methods were checked, the mean absolute error was 0.72 eV (21% of the mean size) in ωB97M-V, 0.85 (25%) in ωB97M(2) and 0.32 (9.4%) in CCSD(T). On the 3 that burn ligands, the mean absolute error was 1.68 eV (2.7% of the mean size) in ωB97M-V, 1.68 (2.7%) in ωB97M(2) and 0.32 (2.1%) in CCSD(T) (on the 1 that gave a value). No scored case had Rh or Ir.", "enthalpy_at_25_°C_eV": {"CCSD(T)": 21.8, "ωB97M-V": 23.16, "ωB97M(2)": 22.73}}}, "doses": [{"dose": "Rh(cod)Cp", "sum": "Rh(cod)Cp(g) → Rh(s) + 3 CCHCHC* + 11/2 H2(g) + C*", "steps": [{"step": "Rh(cod)Cp(g) → Rh(cod)(Cp)*", "rev-vdW-DF2": [-1.54, 0.0, 3.7, 3.6, 3.6], "r²SCAN+rVV10": [-1.93, 0.0, 3.7, 3.6, 3.6], "optB88-vdW": [-1.51, 0.0, 3.7, 3.6, 3.6], "RPBE": [0.18, 0.18, -3.3, -2.9, -2.5]}, {"step": "Rh(cod)(Cp)* → Rh(cyclo[CCHCHCHCH])(cod)* + H*", "rev-vdW-DF2": [-1.94, 0.51, 8.7, 9.4, 10.0], "r²SCAN+rVV10": [-2.09, 0.53, 8.5, 9.3, 9.8], "optB88-vdW": [-1.91, 0.46, 9.2, 9.8, 10.3], "RPBE": [-1.05, 0.65, 7.2, 8.2, 8.9], "bonds_at_the_saddle": "C–H 1.43 Å", "log10_prefactor": 13.9}, {"step": "Rh(cyclo[CCHCHCHCH])(cod)* → Rh(cod)* + cyclo[CCHCHCHCH]*", "rev-vdW-DF2": [0.57, 0.72, 5.7, 7.0, 7.9], "r²SCAN+rVV10": [0.56, 0.74, 5.5, 6.8, 7.8], "optB88-vdW": [0.55, 0.67, 6.2, 7.4, 8.3], "RPBE": [0.36, 0.54, 7.6, 8.6, 9.2], "bonds_at_the_saddle": "Rh–C 3.29 Å", "log10_prefactor": 13.3}, {"step": "Rh(cod)* → Rh(cyclo[CH2CH2CHCHCH2CHCHCH])* + H*", "rev-vdW-DF2": [0.12, 0.98, 3.3, 4.9, 6.0], "r²SCAN+rVV10": [0.09, 0.9, 4.1, 5.5, 6.6], "optB88-vdW": [0.18, 1.06, 2.4, 4.2, 5.4], "RPBE": [0.2, 1.36, -0.8, 1.5, 3.2], "bonds_at_the_saddle": "C–H 1.18 Å", "log10_prefactor": 13.5}, {"step": "Rh(cyclo[CH2CH2CHCHCH2CHCHCH])* → Rh* + cyclo[CH2CH2CHCHCH2CHCHCH]*", "note": "Its top is the highest of several saddles.", "rev-vdW-DF2": [0.19, 1.14, 1.4, 3.3, 4.5], "r²SCAN+rVV10": [-0.02, 1.01, 2.8, 4.4, 5.5], "optB88-vdW": [0.3, 1.21, 0.6, 2.6, 4.0], "RPBE": [1.02, 1.96, -7.3, -4.0, -1.6], "bonds_at_the_saddle": "Rh–C 2.02 Å", "log10_prefactor": 13.3}, {"step": "cyclo[CH2CH2CHCHCH2CHCHCH]* → cyclo[CH2CHCHCHCH2CHCHCH]* + H*", "rev-vdW-DF2": [-0.43, 0.4, 9.9, 10.5, 10.9], "r²SCAN+rVV10": [-0.5, 0.38, 10.1, 10.6, 11.0], "optB88-vdW": [-0.34, 0.5, 8.9, 9.6, 10.2], "RPBE": [-0.25, 0.55, 8.4, 9.2, 9.8], "bonds_at_the_saddle": "C–H 1.48 Å", "log10_prefactor": 14.0}, {"step": "cyclo[CH2CHCHCHCH2CHCHCH]* → cyclo[CCHCH2CHCHCHCH2CH]* + H*", "rev-vdW-DF2": [0.06, 0.55, 8.6, 9.4, 10.0], "r²SCAN+rVV10": [0.03, 0.55, 8.5, 9.3, 9.9], "optB88-vdW": [0.13, 0.62, 7.8, 8.7, 9.4], "RPBE": [0.11, 0.61, 7.9, 8.8, 9.5], "bonds_at_the_saddle": "C–H 1.62 Å", "log10_prefactor": 14.2}, {"step": "cyclo[CCHCH2CHCHCHCH2CH]* → cyclo[CCCH2CHCHCHCH2CH]* + H*", "rev-vdW-DF2": [-0.12, 0.45, 9.4, 10.1, 10.5], "r²SCAN+rVV10": [-0.14, 0.46, 9.3, 10.0, 10.4], "optB88-vdW": [-0.06, 0.51, 8.8, 9.5, 10.1], "RPBE": [-0.08, 0.5, 8.9, 9.6, 10.1], "bonds_at_the_saddle": "C–H 1.57 Å", "log10_prefactor": 14.0}, {"step": "cyclo[CCCH2CHCHCHCH2CH]* → cyclo[CCCH2CHCHCCH2CH]* + H*", "rev-vdW-DF2": [-0.08, 0.58, 8.2, 9.0, 9.6], "r²SCAN+rVV10": [-0.11, 0.59, 8.0, 8.9, 9.5], "optB88-vdW": [0.08, 0.73, 6.6, 7.7, 8.5], "RPBE": [0.13, 0.79, 6.0, 7.2, 8.1], "bonds_at_the_saddle": "C–H 1.52 Å", "log10_prefactor": 14.1}, {"step": "cyclo[CCCH2CHCHCCH2CH]* → cyclo[CCCH2CHCHCCHCH]* + H*", "rev-vdW-DF2": [-0.29, 0.53, 9.0, 9.7, 10.3], "r²SCAN+rVV10": [-0.36, 0.49, 9.4, 10.1, 10.6], "optB88-vdW": [-0.18, 0.66, 7.6, 8.6, 9.3], "RPBE": [-0.19, 0.64, 7.9, 8.8, 9.5], "bonds_at_the_saddle": "C–H 1.49 Å", "log10_prefactor": 14.4}, {"step": "cyclo[CCCH2CHCHCCHCH]* → cyclo[CCCHCHCCHCHCH]* + H*", "rev-vdW-DF2": [-0.32, 0.69, 7.0, 8.1, 8.8], "r²SCAN+rVV10": [-0.42, 0.64, 7.4, 8.4, 9.2], "optB88-vdW": [-0.28, 0.76, 6.1, 7.4, 8.3], "RPBE": [-0.28, 0.75, 6.2, 7.5, 8.3], "bonds_at_the_saddle": "C–H 1.48 Å", "log10_prefactor": 14.1}, {"step": "cyclo[CCCHCHCCHCHCH]* → CCHCHCHCCHCHC*", "rev-vdW-DF2": [-0.56, 0.98, 3.1, 4.8, 6.1], "r²SCAN+rVV10": [-0.74, 0.96, 3.2, 4.9, 6.2], "optB88-vdW": [-0.52, 1.02, 2.5, 4.4, 5.7], "RPBE": [-0.53, 1.0, 2.8, 4.6, 5.9], "bonds_at_the_saddle": "C–C 1.95 Å", "log10_prefactor": 13.4}, {"step": "CCHCHCHCCHCHC* → CHCHCHC* + CCHCHC*", "rev-vdW-DF2": [0.26, 1.37, -0.4, 2.1, 3.9], "r²SCAN+rVV10": [0.2, 1.45, -1.3, 1.3, 3.2], "optB88-vdW": [0.35, 1.34, -0.1, 2.3, 4.1], "RPBE": [0.24, 1.23, 1.1, 3.3, 4.9], "bonds_at_the_saddle": "C–C 1.98 Å", "log10_prefactor": 14.1}, {"step": "cyclo[CCHCHCHCH]* → CHCHCHCHC*", "rev-vdW-DF2": [-0.57, 0.85, 4.3, 5.8, 6.9], "r²SCAN+rVV10": [-0.67, 0.87, 4.1, 5.6, 6.7], "optB88-vdW": [-0.51, 0.9, 3.8, 5.4, 6.5], "RPBE": [-0.5, 0.89, 3.9, 5.4, 6.6], "bonds_at_the_saddle": "C–C 1.98 Å", "log10_prefactor": 13.3}, {"step": "CHCHCHCHC* → CCHCHCHC* + H*", "rev-vdW-DF2": [-0.23, 0.39, 10.6, 11.1, 11.6], "r²SCAN+rVV10": [-0.3, 0.35, 11.0, 11.5, 11.9], "optB88-vdW": [-0.21, 0.42, 10.2, 10.8, 11.3], "RPBE": [-0.27, 0.37, 10.8, 11.3, 11.7], "bonds_at_the_saddle": "C–H 1.50 Å", "log10_prefactor": 14.5}, {"step": "CCHCHCHC* → CHCHCHC* + C*", "rev-vdW-DF2": [0.58, 1.68, -4.7, -1.6, 0.5], "r²SCAN+rVV10": [0.44, 1.68, -4.7, -1.7, 0.5], "optB88-vdW": [0.71, 1.69, -4.8, -1.8, 0.4], "RPBE": [0.76, 1.72, -5.2, -2.0, 0.2], "bonds_at_the_saddle": "C–C 2.31 Å", "log10_prefactor": 13.1}, {"step": "CHCHCHC* → CCHCHC* + H*", "times": "2", "rev-vdW-DF2": [-0.25, 0.33, 10.8, 11.2, 11.5], "r²SCAN+rVV10": [-0.31, 0.3, 11.0, 11.4, 11.7], "optB88-vdW": [-0.21, 0.38, 10.2, 10.7, 11.1], "RPBE": [-0.23, 0.36, 10.4, 10.9, 11.3], "bonds_at_the_saddle": "C–H 1.57 Å", "log10_prefactor": 14.1}, {"step": "2 H* → H2*, with no saddle by assumption", "times": "11/2", "note": "Many starts of H2* fell apart as they relaxed on the learned potential PET-MAD, so the simulation lets it split and rejoin with no saddle, beside any path that has one. DFT didn't test that.", "reaction_energy_eV": {"rev-vdW-DF2": 0.57, "r²SCAN+rVV10": 0.62, "optB88-vdW": 0.53, "RPBE": 0.53}}, {"step": "H2* → H2(g)", "times": "11/2", "rev-vdW-DF2": [9.4, 10.2, 10.7], "r²SCAN+rVV10": [0.65, 0.65, 7.4, 8.6, 9.3], "optB88-vdW": [0.39, 0.39, 10.3, 10.9, 11.3], "RPBE": [0.22, 0.22, 12.0, 12.3, 12.6], "log10_prefactor": 14.3}, {"step": "Rh* → Rh(s)", "reaction_energy_eV": {"rev-vdW-DF2": -1.55, "r²SCAN+rVV10": -1.62, "optB88-vdW": -1.47, "RPBE": -1.36}}]}, {"dose": "NH3", "sum": "3 CCHCHC* + 13 NH3(g) + C* → 13 HCN(g) + 16 H2(g)", "steps": [{"step": "CCHCHC* → CHCHC* + C*", "times": "3", "rev-vdW-DF2": [0.54, 1.53, -2.7, 0.0, 2.0], "r²SCAN+rVV10": [0.39, 1.54, -2.8, 0.0, 1.9], "optB88-vdW": [0.56, 1.56, -3.1, -0.3, 1.7], "RPBE": [0.59, 1.58, -3.3, -0.4, 1.6], "bonds_at_the_saddle": "C–C 2.08 Å", "log10_prefactor": 13.5}, {"step": "CHCHC* → CHC* + CH*", "times": "3", "rev-vdW-DF2": [-0.07, 1.14, 2.0, 4.1, 5.5], "r²SCAN+rVV10": [-0.16, 1.19, 1.5, 3.6, 5.1], "optB88-vdW": [0.0, 1.17, 1.7, 3.8, 5.2], "RPBE": [-0.01, 1.18, 1.6, 3.7, 5.2], "bonds_at_the_saddle": "C–C 2.00 Å", "log10_prefactor": 14.1}, {"step": "NH3(g) → NH3*", "times": "13", "rev-vdW-DF2": [-1.14, 0.0, 5.3, 5.2, 5.2], "r²SCAN+rVV10": [-1.26, 0.0, 5.3, 5.2, 5.2], "optB88-vdW": [-1.13, 0.0, 5.3, 5.2, 5.2], "RPBE": [-0.59, 0.0, 5.3, 5.2, 5.2]}, {"step": "CHC* → CH* + C*", "times": "3", "rev-vdW-DF2": [-0.45, 0.87, 3.6, 5.2, 6.3], "r²SCAN+rVV10": [-0.57, 0.85, 3.9, 5.4, 6.5], "optB88-vdW": [-0.45, 0.86, 3.7, 5.2, 6.3], "RPBE": [-0.42, 0.87, 3.6, 5.1, 6.3], "bonds_at_the_saddle": "C–C 2.29 Å", "log10_prefactor": 12.8}, {"step": "CH* → C* + H*", "times": "6", "rev-vdW-DF2": [0.28, 1.03, 3.5, 5.2, 6.4], "r²SCAN+rVV10": [0.17, 0.98, 3.9, 5.6, 6.8], "optB88-vdW": [0.35, 1.09, 2.8, 4.6, 5.9], "RPBE": [0.37, 1.1, 2.7, 4.5, 5.9], "bonds_at_the_saddle": "C–H 1.61 Å", "log10_prefactor": 14.2}, {"step": "NH3* + N* → NH2* + NH*", "times": "13", "rev-vdW-DF2": [0.05, 1.18, 1.1, 3.0, 4.3], "r²SCAN+rVV10": [0.06, 1.26, 0.1, 2.2, 3.7], "optB88-vdW": [0.04, 1.16, 1.2, 3.1, 4.4], "RPBE": [0.16, 1.21, 0.7, 2.6, 4.0], "bonds_at_the_saddle": "N–H 1.15 Å, N–H 1.61 Å", "log10_prefactor": 13.3}, {"step": "NH2* → NH* + H*", "times": "13", "rev-vdW-DF2": [-0.28, 0.91, 5.2, 6.6, 7.6], "r²SCAN+rVV10": [-0.34, 0.91, 5.1, 6.5, 7.6], "optB88-vdW": [-0.22, 0.98, 4.4, 6.0, 7.1], "RPBE": [-0.19, 1.01, 4.0, 5.7, 6.8], "bonds_at_the_saddle": "N–H 1.41 Å", "log10_prefactor": 14.6}, {"step": "NH* → H* + N*", "times": "26", "rev-vdW-DF2": [0.08, 1.17, 2.4, 4.3, 5.7], "r²SCAN+rVV10": [-0.01, 1.18, 2.2, 4.2, 5.6], "optB88-vdW": [0.15, 1.23, 1.8, 3.8, 5.3], "RPBE": [0.13, 1.2, 2.0, 4.0, 5.4], "bonds_at_the_saddle": "N–H 1.46 Å", "log10_prefactor": 14.6}, {"step": "C* + N* → CN*", "times": "13", "rev-vdW-DF2": [1.88, -6.2, -2.8, -0.4], "r²SCAN+rVV10": [0.58, 2.05, -8.1, -4.3, -1.6], "optB88-vdW": [0.36, 1.87, -6.2, -2.8, -0.3], "RPBE": [0.3, 1.81, -5.5, -2.2, 0.2], "bonds_at_the_saddle": "C–N 1.84 Å", "log10_prefactor": 13.7}, {"step": "CN* + H* → HCN*", "times": "13", "rev-vdW-DF2": [-0.02, 0.82, 4.6, 6.1, 7.2], "r²SCAN+rVV10": [0.11, 0.87, 4.0, 5.6, 6.8], "optB88-vdW": [-0.05, 0.84, 4.4, 5.9, 7.0], "RPBE": [-0.04, 0.81, 4.6, 6.1, 7.2], "bonds_at_the_saddle": "C–H 1.44 Å", "log10_prefactor": 13.3}, {"step": "HCN* → HCN(g)", "times": "13", "rev-vdW-DF2": [1.53, 1.53, 0.9, 3.6, 5.5], "r²SCAN+rVV10": [1.79, 1.79, -1.9, 1.4, 3.6], "optB88-vdW": [1.42, 1.42, 2.1, 4.7, 6.4], "RPBE": [0.79, 0.79, 8.8, 10.2, 11.1], "log10_prefactor": 17.1}, {"step": "2 H* → H2*, with no saddle by assumption", "times": "16", "values": "as above"}, {"step": "H2* → H2(g)", "times": "16", "values": "as above"}]}]}, "competing_reactions": {"fastest_steps_of_each_reactant_and_ligand": {"Rh(cod)(Cp)*": [{"step": "Rh(cod)(Cp)* → Rh(cyclo[CCHCHCHCH])(cod)* + H*", "values": "as above"}, {"step": "Rh(cod)(Cp)* → Rh(cod)* + (Cp)*", "note": "Its top isn't a converged saddle, but is held where a learned potential's was.", "rev-vdW-DF2": [-2.05, 7.8, 8.6, 9.2], "r²SCAN+rVV10": [-2.19, 0.5, 7.6, 8.4, 9.0], "optB88-vdW": [-2.1, 0.4, 8.7, 9.3, 9.8], "RPBE": [-1.43, 0.6, 6.5, 7.5, 8.2], "log10_prefactor": 12.8}, {"step": "Rh(cod)(Cp)* → Rh(cyclo[CH2CH2CHCHCH2CHCHCH])(Cp)* + H*", "rev-vdW-DF2": [-1.56, 0.83, 5.7, 7.0, 8.0], "r²SCAN+rVV10": [-1.82, 0.88, 5.2, 6.6, 7.6], "optB88-vdW": [-1.47, 0.77, 6.3, 7.5, 8.4], "RPBE": [-0.27, 0.9, 5.0, 6.4, 7.5], "bonds_at_the_saddle": "C–H 1.56 Å", "log10_prefactor": 14.3}, {"step": "Rh(cod)(Cp)* → Rh(cod)Cp(g)", "rev-vdW-DF2": [1.54, 1.54, 1.6, 4.4, 6.3], "r²SCAN+rVV10": [1.93, 1.93, -2.5, 1.0, 3.5], "optB88-vdW": [1.51, 1.51, 2.0, 4.8, 6.6], "RPBE": [-0.18, 0.0, 13.0, 13.1, 13.1], "log10_prefactor": 18.0}], "NH3*": [{"step": "NH3* → NH3(g)", "rev-vdW-DF2": [1.14, 1.14, 4.3, 6.2, 7.5], "r²SCAN+rVV10": [1.26, 1.26, 3.0, 5.1, 6.5], "optB88-vdW": [1.13, 1.13, 4.4, 6.2, 7.5], "RPBE": [0.59, 0.59, 10.1, 11.0, 11.6], "log10_prefactor": 16.2}, {"step": "NH3* + NH* → 2 NH2*", "rev-vdW-DF2": [0.42, 1.15, 1.4, 3.3, 4.6], "r²SCAN+rVV10": [0.39, 1.19, 1.0, 2.9, 4.3], "optB88-vdW": [0.41, 1.15, 1.4, 3.3, 4.6], "RPBE": [0.48, 1.18, 1.1, 3.1, 4.4], "bonds_at_the_saddle": "N–H 1.21 Å, H–N 1.38 Å", "log10_prefactor": 13.4}, {"step": "NH3* + N* → NH2* + NH*", "values": "as above"}, {"step": "NH3* → NH2* + H*", "rev-vdW-DF2": [0.13, 1.37, -0.7, 1.6, 3.2], "r²SCAN+rVV10": [0.05, 1.38, -0.8, 1.5, 3.1], "optB88-vdW": [0.19, 1.42, -1.3, 1.1, 2.7], "RPBE": [0.29, 1.52, -2.3, 0.2, 2.0], "bonds_at_the_saddle": "N–H 1.43 Å", "log10_prefactor": 13.6}], "cod*": [{"step": "cod* → cyclo[CH2CH2CHCHCH2CHCHCH]* + H*", "rev-vdW-DF2": [-0.63, 0.23, 11.5, 11.7, 11.9], "r²SCAN+rVV10": [-0.7, 0.22, 11.5, 11.7, 11.9], "optB88-vdW": [-0.54, 0.31, 10.6, 11.0, 11.3], "RPBE": [-0.46, 0.35, 10.1, 10.6, 11.0], "bonds_at_the_saddle": "C–H 1.33 Å", "log10_prefactor": 13.7}, {"step": "cod* → cod(g)", "rev-vdW-DF2": [2.06, 2.06, -3.5, 0.4, 3.1], "r²SCAN+rVV10": [2.57, 2.57, -9.0, -4.1, -0.8], "optB88-vdW": [1.95, 1.95, -2.3, 1.3, 3.9], "RPBE": [-0.06, 0.0, 13.0, 13.1, 13.1], "log10_prefactor": 18.5}], "(Cp)*": [{"step": "(Cp)* → cyclo[CCHCHCHCH]* + H*", "rev-vdW-DF2": [0.69, 1.13, 2.8, 4.7, 6.0], "r²SCAN+rVV10": [0.66, 1.16, 2.6, 4.5, 5.9], "optB88-vdW": [0.74, 1.19, 2.3, 4.2, 5.6], "RPBE": [0.74, 1.19, 2.3, 4.2, 5.6], "bonds_at_the_saddle": "C–H 1.71 Å", "log10_prefactor": 14.7}, {"step": "(Cp)* → CHCHCHCHCH*", "rev-vdW-DF2": [0.36, 1.14, 1.6, 3.6, 5.0], "r²SCAN+rVV10": [0.31, 1.17, 1.3, 3.3, 4.8], "optB88-vdW": [0.44, 1.2, 0.9, 3.0, 4.5], "RPBE": [1.23, 0.6, 2.8, 4.3], "bonds_at_the_saddle": "C–C 1.99 Å", "log10_prefactor": 13.6}]}, "the_precursor_alone": {"about": "One dose and purge of the precursor on the clean face at 400 °C, in rev-vdW-DF2's simulation.", "gases_given_off_less_taken_up_per_nm2": {"H2(g)": 7.0, "Rh(cod)Cp(g)": -1.3}, "left_on_each_nm2": {"CCHCHC*": 4.2, "C*": 0.19}, "one_of_its_routes": "Rh(cod)Cp(g) → Rh(s) + 13/4 CCHCHC* + 21/4 H2(g)", "steps": [{"step": "Rh(cod)Cp(g) → Rh(cod)(Cp)*", "values": "as above"}, {"step": "Rh(cod)(Cp)* → Rh(cyclo[CCHCHCHCH])(cod)* + H*", "values": "as above"}, {"step": "Rh(cyclo[CCHCHCHCH])(cod)* → Rh(cod)* + cyclo[CCHCHCHCH]*", "values": "as above"}, {"step": "Rh(cod)* → Rh(cyclo[CH2CH2CHCHCH2CHCHCH])* + H*", "values": "as above"}, {"step": "Rh(cyclo[CH2CH2CHCHCH2CHCHCH])* → Rh* + cyclo[CH2CH2CHCHCH2CHCHCH]*", "values": "as above"}, {"step": "cyclo[CH2CH2CHCHCH2CHCHCH]* → cyclo[CH2CHCHCHCH2CHCHCH]* + H*", "values": "as above"}, {"step": "cyclo[CH2CHCHCHCH2CHCHCH]* → cyclo[CCHCH2CHCHCHCH2CH]* + H*", "values": "as above"}, {"step": "cyclo[CCHCH2CHCHCHCH2CH]* → cyclo[CCCH2CHCHCHCH2CH]* + H*", "values": "as above"}, {"step": "cyclo[CCCH2CHCHCHCH2CH]* → cyclo[CCCH2CHCHCCH2CH]* + H*", "values": "as above"}, {"step": "cyclo[CCCH2CHCHCCH2CH]* → cyclo[CCCH2CHCHCCHCH]* + H*", "values": "as above"}, {"step": "cyclo[CCCH2CHCHCCHCH]* → cyclo[CCCHCHCCHCHCH]* + H*", "values": "as above"}, {"step": "cyclo[CCCHCHCCHCHCH]* → CCHCHCHCCHCHC*", "values": "as above"}, {"step": "cyclo[CCHCHCHCH]* → CHCHCHCHC*", "values": "as above"}, {"step": "CHCHCHCHC* → CCHCHCHC* + H*", "values": "as above"}, {"step": "CCHCHCHC* → CHCHCHC* + C*", "times": "3/4", "values": "as above"}, {"step": "Rh* → Rh(s)", "values": "as above"}, {"step": "CCHCHCHCCHCHC* → CHCHCHC* + CCHCHC*", "times": "5/4", "values": "as above"}, {"step": "CHCHCHC* → CCHCHC* + H*", "times": "2", "values": "as above"}, {"step": "C* + H* → CH*", "times": "1/2", "rev-vdW-DF2": [-0.28, 0.74, 5.5, 6.9, 7.8], "r²SCAN+rVV10": [-0.17, 0.82, 4.7, 6.2, 7.3], "optB88-vdW": [-0.35, 0.74, 5.5, 6.9, 7.9], "RPBE": [-0.37, 0.73, 5.6, 7.0, 8.0], "bonds_at_the_saddle": "C–H 1.61 Å", "log10_prefactor": 13.4}, {"step": "CH* + C* → CHC*", "times": "1/4", "rev-vdW-DF2": [0.45, 1.33, -1.1, 1.3, 3.1], "r²SCAN+rVV10": [0.57, 1.42, -2.1, 0.5, 2.4], "optB88-vdW": [0.45, 1.31, -1.0, 1.5, 3.2], "RPBE": [0.42, 1.3, -0.8, 1.6, 3.3], "bonds_at_the_saddle": "C–C 2.29 Å", "log10_prefactor": 13.0}, {"step": "CHC* + CH* → CHCHC*", "times": "1/4", "rev-vdW-DF2": [0.07, 1.21, 0.1, 2.3, 3.9], "r²SCAN+rVV10": [0.16, 1.35, -1.4, 1.2, 2.9], "optB88-vdW": [0.0, 1.17, 0.5, 2.7, 4.2], "RPBE": [0.01, 1.19, 0.3, 2.5, 4.1], "bonds_at_the_saddle": "C–C 2.00 Å", "log10_prefactor": 13.0}, {"step": "CCHCHCHC* + CHCHC* → CCHCHCHCCHCHC*", "times": "1/4", "rev-vdW-DF2": [-0.22, 1.1, 1.2, 3.2, 4.7], "r²SCAN+rVV10": [-0.16, 1.21, -0.1, 2.2, 3.8], "optB88-vdW": [-0.2, 1.08, 1.4, 3.4, 4.8], "RPBE": [-0.06, 1.16, 0.5, 2.7, 4.2], "bonds_at_the_saddle": "C–C 2.01 Å", "log10_prefactor": 12.9}, {"step": "2 H* → H2*, with no saddle by assumption", "times": "21/4", "values": "as above"}, {"step": "H2* → H2(g)", "times": "21/4", "values": "as above"}]}, "by_thermodynamics": {"about": "Each reactant's most favourable overall reaction by itself or with the film, whatever its rate, among the calculated solids and this network's gases, by rev-vdW-DF2's free energy at 300 °C.", "Rh(cod)Cp": {"reaction": "Rh(cod)Cp(g) → Rh(s) + 35/4 C(s) + 17/4 CH4(g)", "electronic energy, and free energy at 200, 300 and 400 °C with each gas at 1 bar, in eV": {"rev-vdW-DF2": [-5.31, -7.59, -8.02, -8.43], "r²SCAN+rVV10": [-5.47, -7.75, -8.17, -8.58], "optB88-vdW": [-5.5, -7.78, -8.2, -8.61], "RPBE": [-4.63, -6.91, -7.34, -7.74]}, "agreement": "The functionals agree on the sign at 300 °C, where they differ by up to 0.86 eV, or 11% of its mean size."}, "NH3": {"reaction": "NH3(g) → 3/2 H2(g) + 1/2 N2(g)", "electronic energy, and free energy at 200, 300 and 400 °C with each gas at 1 bar, in eV": {"rev-vdW-DF2": [0.84, -0.01, -0.12, -0.24], "r²SCAN+rVV10": [0.99, 0.14, 0.03, -0.09], "optB88-vdW": [0.77, -0.08, -0.19, -0.31], "RPBE": [0.8, -0.05, -0.16, -0.28]}, "agreement": "The functionals disagree on the sign at 300 °C, where they differ by up to 0.22 eV, or 176% of its mean size."}}, "decomposition_in_the_gas": {"method": "Single points in Gaussian bases in our DFT code, on PBE0-D3(BJ) structures, for the single steps that a search with the learned potential OrbMol-v2 found likeliest. Saddles have transition-state theory's rates, and bonds that break without one a ceiling, from rejoining at every collision. The rates are for 10 Pa of the vapour in 100 Pa of N2, and are forward ones alone, so less is lost where the products rejoin. Surfaces, chains and routes of several steps aren't counted, and can be far faster. Against 5 measured rates of silanes' and aluminium alkyls' eliminations at high pressure, the rates were off by a mean factor of 18.1 in ωB97M-V, 19.8 in PBE0-D3(BJ) and 86.0 in r²SCAN-D4. As free-energy barriers, in ωB97M-V, 8 differences between them of over 0.2 eV (0.68 on average) were 29% off, and 100% had the right sign. So ωB97M-V missed our pass mark (tenfold, with differences under 50% off and 85% right in sign). No transition metal's rate was checked, nor the slowing at low pressure. These rates aren't in the simulation.", "Rh(cod)Cp": {"fastest_at_400_°C": "Rh(cod)Cp → RhCp + cod", "doubts": ["A cyclic diene can pass its hydrogens to the metal and on to another ligand, or lose them as H2, in several steps, which the total lacks.", "Some of these results are doubtful; see the notes after them."], "log10 of a ceiling on the calculated channels' forward rate per second at 200, 300 and 400 °C": {"ωB97M-V": [-16.3, -9.9, -5.5], "PBE0-D3(BJ)": [-18.6, -11.9, -7.1], "r²SCAN-D4": [-21.1, -14.0, -8.9], "ωB97M(2)": [-23.5, -15.9, -10.6], "CCSD(T)": [-22.4, -15.0, -9.7]}, "notes_on_the_results": {"doubts": ["The fastest channel, Rh(cod)Cp → RhCp + cod, needs a change of spin, so its real rate may be lower by many powers of ten.", "ωB97M-V's energy of Rh(cod)Cp → RhCp + cod is 55 kJ/mol below CCSD(T)'s 396 (both electronic), so the main value is unsure."]}}, "NH3": {"fastest_at_400_°C": "NH3 → NH2 + H", "log10 of a ceiling on the calculated channels' forward rate per second at 200, 300 and 400 °C": {"ωB97M-V": [-38.2, -29.6, -23.6], "PBE0-D3(BJ)": [-36.8, -28.6, -22.7], "r²SCAN-D4": [-36.3, -28.1, -22.3], "ωB97M(2)": [-38.4, -29.8, -23.8], "CCSD(T)": [-37.9, -29.4, -23.5]}}}}, "simulated_growth": {"about": "Simulated every 25 °C. Growth is the metal's atoms a nm² in the last cycle, and counts from 0.15. It's unlimited, as in chemical vapour deposition, if it's over 30 or if a dose of the precursor by itself still deposits over a quarter as much after 200 to 1,900 s of it, on the shared steps, which lack any traps or routes that this cycle's add. That deposit may then still be changing, by tenfold or more. What one reactant deposits otherwise is named at about that share, and etching is a net loss of the metal. Such rates assume an endless supply of gas. Self-limited growth needn't be saturated, since the cycle may clear the residues that stop a reactant by itself. A window is where growth is self-limited, the metal's share of the deposit is within 9 at.% of the film's, the precursor doesn't go on depositing with its residues, and no foreign solid is named. One is named only if it's favoured at the end of every dose (in unlimited growth, of the precursor's), among the elements and the incomplete set of compounds, nearly all binary, that were calculated. The face also has to hold over one atom a nm² of each of its foreign elements, even if only in whole ligands, so a solid may be favoured within a window too. Of several, the one that gains most for each of its atoms is named, though another may be more stable. Where the cycles swing, and no solid passes that test in all of them, one that passes it in over half of them is named. Wherever growth passed those tests as self-limited, up to five cycles were also run with the precursor's dose 100 times as long, and likewise with that of any co-reactant with Al or Zn. The precursor's part of a deposit is its metal, and that co-reactant's is all the rest. Unless that part was then under 4.5 atoms a nm², or under 7.5 times the usual growth, whole runs followed with the dose 10 and 100 times as long, and one that swings gives its mean. A rise from one length to the next is steep if each usual dose's length adds over 0.15 atoms a nm², and over a quarter of the usual growth. Growth doesn't count as self-limited where that part passes 45 atoms a nm² (80 for the precursor on a metal, with a co-reactant of Si or B, or with one of Al or Zn where the precursor alone deposits under 0.15) with or after a steep rise, even if it then levels off. Where the hundredfold dose gave under 45, but over 13.5 and over 22.5 times the usual growth, a dose 1,000 times as long was run too, which counts only if its own rise is steep. All those runs start from the clean face, which a longer dose can poison sooner, so a rise can be missed. The amounts are given up to 400 °C, and not for the further runs. All four functionals put every checked deposition from a halide, a carbonyl or RuO4 too far uphill, by about half of its enthalpy's mean size, so a lack of growth, or etching, may be false even where they agree.", "doubt": "The precursor's carbon has no sink in the model's main runs, so any that stays shuts the face, and limits the growth by assumption. A lack of deposition by the precursor alone, or a window's upper end, is therefore no sign that it's stable. In the other limit, if its carbon can also become graphite with no barrier, which may be too easy, the precursor alone first goes on depositing at 375 °C in rev-vdW-DF2. Only bare C atoms and chains become graphite, so any other fragments can jam the face, and delay that by over 100 K. At 325 °C in rev-vdW-DF2; 375 °C in r²SCAN+rVV10; 350 to 375 °C in optB88-vdW the cycles don't settle, but swing, and their mean is given. Such swings need the model's uniform layer, and may not be real. Whether rev-vdW-DF2 has a window rests on which adsorbates are assumed to crowd each other.", "rev-vdW-DF2": {"outcomes": {"50 to 300 °C": "no growth of Rh, with solid C favoured", "325 to 350 °C": "self-limited growth, with solid C favoured", "375 to 650 °C": "self-limited growth"}, "°C": [100, 150, 200, 250, 300, 350, 400], "Rh in a cycle": [0, 0, 0, 0, 0, 1.1, 1.4], "Rh from the precursor alone, with no sink for its carbon": [0, 0, 0, 0, 0, 0, 0], "Rh from the precursor alone, if its residues can form solids, and its carbon graphite, with no barrier": [0, 0, 0, 0, 0, 0, 1.6], "where_the_layer_swings_from_cycle_to_cycle_so_that_the_last_ones'_mean_is_given": "325 °C", "C left in broken ligands by its first dose": [8.2, 8.2, 9.7, 18, 18, 18, 17], "at_300_°C_where_the_cycles_give_no_growth": {"left_on_each_nm2": {"N*": 6.4, "CCHCHC*": 4.3}, "most_limiting_step": "C* + N* → CN*, in the dose and purge of NH3. Its barrier on the bare face is 1.88 eV. Made ten times faster both ways, it raises the growth a few cycles later from 0.00014 to 0.0003, the most of 1 tried that pile up no residue. Over the last 20 of 200 more cycles the mean growth is 0.00029 with that haste, and 8e-05 without."}}, "r²SCAN+rVV10": {"outcomes": {"50 to 350 °C": "no growth of Rh, with solid C favoured", "375 °C": "self-limited growth, with solid C favoured", "400 to 650 °C": "self-limited growth"}, "°C": [100, 150, 200, 250, 300, 350, 400], "Rh in a cycle": [0, 0, 0, 0, 0, 0, 1.4], "Rh from the precursor alone, with no sink for its carbon": [0, 0, 0, 0, 0, 0, 0], "Rh from the precursor alone, if its residues can form solids, and its carbon graphite, with no barrier": [0, 0, 0, 0, 0, 0, 0.73], "where_the_layer_swings_from_cycle_to_cycle_so_that_the_last_ones'_mean_is_given": "375 °C", "C left in broken ligands by its first dose": [8.3, 8.7, 10, 18, 18, 18, 18], "at_350_°C_where_the_cycles_give_no_growth": {"left_on_each_nm2": {"N*": 6.7, "CCHCHC*": 4.4}, "most_limiting_step": "C* + N* → CN*, in the dose and purge of NH3. Its barrier on the bare face is 2.05 eV. Made ten times faster both ways, it raises the growth a few cycles later from 0.00035 to 0.0016, the most of 29 tried that pile up no residue. Over the last 20 of 200 more cycles the mean growth is 0.0016 with that haste, and 0.00035 without."}}, "optB88-vdW": {"outcomes": {"50 to 325 °C": "no growth of Rh, with solid C favoured", "350 to 375 °C": "self-limited growth, with solid C favoured", "400 to 650 °C": "self-limited growth"}, "°C": [100, 150, 200, 250, 300, 350, 400], "Rh in a cycle": [0, 0, 0, 0, 0, 0.28, 1.4], "Rh from the precursor alone, with no sink for its carbon": [0, 0, 0.023, 0, 0, 0, 0], "Rh from the precursor alone, if its residues can form solids, and its carbon graphite, with no barrier": [0, 0, 0.023, 0, 0, 0.0087, 0.7], "where_the_layer_swings_from_cycle_to_cycle_so_that_the_last_ones'_mean_is_given": "350 to 375 °C", "C left in broken ligands by its first dose": [8.4, 8.6, 9.2, 18, 18, 18, 18], "at_325_°C_where_the_cycles_give_no_growth": {"left_on_each_nm2": {"N*": 6.2, "CCHCHC*": 4.4}}}, "RPBE": {"outcomes": {"50 to 650 °C": "no growth of Rh"}, "°C": [100, 150, 200, 250, 300, 350, 400], "Rh in a cycle": [0, 0, 0, 0, 0, 0, 0], "Rh from the precursor alone, with no sink for its carbon": [0, 0, 0, 0, 0, 0, 0], "Rh from the precursor alone, if its residues can form solids, and its carbon graphite, with no barrier": [0, 0, 0, 0, 0, 0, 0], "C left in broken ligands by its first dose": [0, 0, 0, 0, 0, 0, 0], "at_400_°C_where_the_cycles_give_no_growth": {"left_on_each_nm2": {"N*": 2.7}, "most_limiting_step": "Rh(cod)(Cp)* → Rh(cyclo[CCHCHCHCH])(cod)* + H*, in the dose and purge of Rh(cod)Cp. Its barrier on the bare face is 0.65 eV. Made ten times faster both ways, it raises the growth a few cycles later from 6.8e-06 to 5.6e-05, the most of 34 tried that pile up no residue. Over the last 20 of 200 more cycles the mean growth is 5.7e-05 with that haste, and 6.8e-06 without."}}, "rev-vdW-DF2, if every adsorbate crowds every other": {"50 to 650 °C": "no growth of Rh, with solid C favoured"}}, "one_simulated_cycle": {"about": "Cycle 3 of rev-vdW-DF2's simulation at 400 °C, on each nm². Only the largest amounts are given.", "doses": [{"dose": "Rh(cod)Cp", "gases_given_off_less_taken_up": {"H2(g)": 7.0, "HCN(g)": 1.4, "Rh(cod)Cp(g)": -1.4, "N2(g)": 0.026}, "left_after_its_purge": {"CCHCHC*": 4.0, "N*": 3.4, "C*": 0.37}}, {"dose": "NH3", "gases_given_off_less_taken_up": {"H2(g)": 30, "NH3(g)": -23, "HCN(g)": 16, "N2(g)": 2.5}, "left_after_its_purge": {"N*": 4.8}}]}, "simulated_window_up_to_400_°C": {"rev-vdW-DF2": "375 to 400 °C", "r²SCAN+rVV10": "400 °C", "optB88-vdW": "400 °C", "RPBE": "none", "agreement": "The functionals disagree on whether there is one.", "rev-vdW-DF2, if every adsorbate crowds every other": "none", "what the precursor's own deposition leaves of each window if its carbon can also become graphite with no barrier": {"rev-vdW-DF2": "none", "r²SCAN+rVV10": "none", "optB88-vdW": "none"}, "caveat": "Within rev-vdW-DF2's window, a long dose of the precursor by itself favours solid C. It might go on decomposing on that solid, which the model can't show, so a real window may end far lower.", "solids_within_a_cycle": "At 400 °C rev-vdW-DF2 favours solid C after Rh(cod)Cp, by 0.82 eV an atom. The model keeps such atoms on top, for another dose to remove, so a real film may be less pure, or that solid.", "self-limited growth, without the window's other conditions": {"rev-vdW-DF2": "325 to 400 °C", "r²SCAN+rVV10": "375 to 400 °C", "optB88-vdW": "350 to 400 °C", "RPBE": "none"}}}